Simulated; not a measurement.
{"formula": "Mn4Ga2CN", "space_group": "P-3m1", "property": "electric field gradients and quadrupole couplings", "method": {"name": "r²SCAN", "program": "dft", "known_error": "In our tests on 74 crystals, none a known magnet or with a U, 83 quadrupole couplings lay typically 10% from the measured ones, but small ones can be far off, and in four salts with nearly degenerate d orbitals Fe's Mössbauer splittings were mostly 1.6 to 3 times too large."}, "notes": ["The gradients are for atoms at rest. Vzz is the tensor's principal value of largest size. A coupling is the size of eQVzz/h, for the isotope's tabulated quadrupole moment Q (Stone, IAEA, INDC(NDS)-0833, 2021). A site's number counts its element's sites in the structure's order.", "The gradients are those of the magnetic state, whose order, uneven filling of the orbitals or slight distortion can give a site a gradient or an asymmetry that the structure's symmetry forbids. Where it makes a site's atoms differ, the largest is given. An NQR line leaves out the hyperfine field of that order, which would split it.", "The remaining notes are on the crystal's structure and ground state.", "r²SCAN can give a metal moments that are too large, or that the real one lacks, and can choose the wrong order.", "r²SCAN's large moments on Mn made several metals' volumes over 5% too large in our tests."], "caution": "Some of these results are doubtful; see the notes after them.", "structure": {"cell": {"a": 2.954, "c": 12.454}, "sites": [["Mn", "2d", "1/3", "2/3", 0.0839], ["Mn", "2d", "1/3", "2/3", 0.4125], ["Ga", "2d", "1/3", "2/3", 0.7523], ["C", "1a", 0, 0, 0], ["N", "1b", 0, 0, 0.5]], "relaxed_in": "r²SCAN", "starting_structure": "a calculated one from the Open Quantum Materials Database"}, "values": {"sites": {"Mn1": {"Vzz_1e21_V_per_m2": -0.94, "asymmetry": 0.0, "isotope": "55Mn", "quadrupole_coupling_size_MHz": 7.51, "highest_NQR_line_MHz": 2.25}, "Mn2": {"Vzz_1e21_V_per_m2": 0.8, "asymmetry": 0.0, "isotope": "55Mn", "quadrupole_coupling_size_MHz": 6.41, "highest_NQR_line_MHz": 1.92}, "Ga": {"Vzz_1e21_V_per_m2": -9.37, "asymmetry": 0.0, "Vzz_axis": "along c", "isotope": "69Ga", "quadrupole_coupling_size_MHz": 38.7, "highest_NQR_line_MHz": 19.4}, "C": {"Vzz_1e21_V_per_m2": 0.47, "asymmetry": 0.0}, "N": {"Vzz_1e21_V_per_m2": 1.9, "asymmetry": 0.0, "isotope": "14N", "quadrupole_coupling_size_MHz": 0.94, "highest_NQR_line_MHz": 0.705}}}, "ground_state": {"method": "r²SCAN", "program": "dft", "energy_above_hull_meV_per_atom": 41, "magnetic_order": "antiferromagnetic"}, "notes_on_the_results": {"notes": ["By Löwdin's projections, Ga's p orbital along the axis of Vzz holds 1.02 electrons, and the two across it 0.72 each on average. These counts move charge from anions to cations, so they compare only between sites with like neighbours, and to about 0.03 electron. In our tests such counts followed large changes of a gradient, but not always those of about 10%.", "At Mn1, Mn2, C and N, a coarser mesh of k-points may change the gradient by up to a quarter, or by 0.04 × 10²¹ V/m² where it is small."]}, "run_times": {"this_property": ["r²SCAN single point with electric field gradients, 2 runs (16 atoms, spin-polarised): 24 s (578 k-points) and 43 s (1,152 k-points) on 16 vCPUs (AMD EPYC).", "r²SCAN single point (16 atoms, 578 k-points, spin-polarised): 27 s on 16 vCPUs (AMD EPYC).", "Together these used 25 vCPU-minutes."]}}